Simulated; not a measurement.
{"property": "capture of carriers at a defect's level", "host": "Hf₀.₅Zr₀.₅O₂ in hafnia's polar orthorhombic form, with Hf and Zr in alternate (001) planes", "formula": "HfZrO4", "space_group": "Pc", "defect": "a vacancy of Hf", "symbol": "v_Hf", "level": "(0/-1)", "series": ["Capture at the levels of v_Hf in Hf₀.₅Zr₀.₅O₂ in hafnia's polar orthorhombic form, with Hf and Zr in alternate (001) planes", "Capture at the (0/-1) level of v_Hf in Hf₀.₅Zr₀.₅O₂ in hafnia's polar orthorhombic form, with Hf and Zr in alternate (001) planes, alone and with a neighbouring defect", "Capture at the (0/-1) level of defects on a site of Hf in Hf₀.₅Zr₀.₅O₂ in hafnia's polar orthorhombic form, with Hf and Zr in alternate (001) planes", "Capture at the (0/-1) level of a vacancy on a cation's site, in several hosts"], "method": "Every value is calculated by DFT, and not measured, in our plane-wave PAW DFT code. Each is under its method's name: the screened hybrid HSE06; DD-r²SCAN, which is r²SCAN with a share of 1/ε∞ = 0.205 of unscreened exact exchange; the middle-range hybrid HISS; or plain r²SCAN, whose gap is too narrow. The cell has 144 sites, on r²SCAN's lattice, with one mean-value k-point and smooth cutoffs centred on 510 eV (HSE06 and HISS) and 540 eV (DD-r²SCAN and r²SCAN). Each charge's start came from a search of many sites, shapes and spins in r²SCAN and HSE06, on an earlier build. HSE06 relaxed those starts. To find two states that a downhill path joins, one charge's structure is then given the other charge and relaxed. Each method relaxed both states at those spins, and followed each along the line through the minima, with closed shells kept unpolarised. Lower electronic states were searched for at both minima's structures, and not at the other points. The points take a looser SCF tolerance than the default, which moved a test's energy by under 0.2 meV. Where the carrier leaves its orbital on the defect, the difference of the two curves is extended as a straight line. Levels have Kumagai and Oba's correction (Phys. Rev. B 89, 195205), and count from that method's own band edges. The ions beyond the cell are added, as a second vibration that a point charge displaces, to the relaxation energies, Huang–Rhys factors, light, barriers and cross-sections. Cross-sections follow Alkauskas, Yan and Van de Walle (Phys. Rev. B 90, 075202), on each method's anharmonic curves. All take HSE06's electron–phonon coupling with the bands within 26 meV of the edge, uncorrected for the cell's charge, and a point charge's Sommerfeld factor at HSE06's harmonic mean mass. That analysis is by our own code. There is no spin–orbit coupling, dispersion term, vibrational entropy or narrowing of the gap by vibrations.", "lab_check": {"result": "This kind missed most of the marks that were set before it was compared with measurements. Only its levels passed. The figures are HSE06's, mostly for Si, Ge and GaN, and no gate oxide or silicon nitride was checked.", "levels": "Passed in HSE06 and DD-r²SCAN, and missed in the other two. 55 of 57 were found, and missed by 0.13 eV on average (10% of the gap), and by up to 0.67. DD-r²SCAN's missed by 0.13, HISS's by 0.18 and r²SCAN's by 0.28. Differences within a host missed by 0.14 eV, which is 90% of their mean size, though those over 0.2 eV had the right sign in 93% of pairs. The only three in oxides (Ga₂O₃ and ZnO) were all about 0.4 eV too shallow (34 to 71% of their depth). HSE06's gaps of GaN and AlN are 8% too narrow, and the other hybrids' 5 to 16% too wide. Oxides' gaps may be further off.", "relaxation_energies": "Missed. 20 were too large by 0.17 eV on average (53% of the measured mean), as an offset and not a factor, and the other hybrids' were larger still. In GaN about 0.07 eV of that comes from how the measured ones are defined. Changes within a host were good to 28%, and those over 0.1 eV had the right sign in 96% of pairs. Ten phonon energies were 37% too low, largely as they leave out the ions beyond the cell.", "light": "Missed. All 16 energies were too low, by 0.45 eV on average (17%; DD-r²SCAN's missed by 12% and HISS's by 11%) and by up to 1.3 in ZnO, though changes over 0.2 eV within a host all had the right sign. Ten widths in GaN were within 11% on average, but their order was unreliable.", "cross_sections": "Missed badly. 30 of 44 got a value. The 16 that release under three times their relaxation energy were off by a median factor of 10, and by up to 10⁵. The other 14 were off by a median factor of about 6,000, and by up to 10¹⁰ or more, nearly all too low, as were all 7 at attractive centres.", "barriers": "Missed. The cross-sections' own had a value for only 11, which missed by 0.02 eV on average, or as much as their size. Of the 16 classical barriers on the curves, 8 were under 0.1 eV, and the rest were 0.12 to 2.3 eV. So a high barrier or a small cross-section here doesn't show that the real capture is slow."}, "known_error": "A random sample, of 69 levels of 25 defects, was repeated in HSE06 in a cell about twice as large, at one k-point. In gaps over 2 eV the levels moved by 0.3% of the gap on average, the relaxation energies by 1.5% of their mean and the barriers by 5% of theirs. In narrower gaps those were 1.3%, 7% and 27%, the last mostly in a few cases. Cross-sections typically moved under twofold, but at worst by over 10⁵ (in Ge). By the later, fuller set of those repeats, about one in nine distances between the minima, and one in seven Huang–Rhys factors, moved by 10% or more. Searching 26 crossings in all coordinates changed their barriers by about 20% of their mean, and lowered 5 by over 0.1 eV. In a small cell, VASP's HSE06 repeated 172 sums of the two relaxation energies to 0.3% of their mean in the wider gaps, and to 0.5% in the narrower. In one more it ended in another electronic state, and was 55% higher. A barrier that rests on an extended curve is rough. Searching 61 defects again, with three times the random moves, found a lower state at 7 of their 183 stable charges (4%).", "definitions": "Q is the mass-weighted distance along the straight line from the higher charge's minimum (x = 0) to the lower's (x = 1). A charge's relaxation energy is its energy at the other's structure above its own minimum. Its phonon energy is from the cell's curvature along Q about that minimum, and its Huang–Rhys factor counts the phonons in its relaxation. A barrier on the curves is the least classical energy at which the two states meet, with the carrier at its band's edge. Tunnelling or a crossing off the line can make a real activation energy far lower, and a repulsive centre's field adds to it. Marcus's is (released − λ)²/4λ, for the mean relaxation energy λ, where the two are within twofold. A capture is inverted if it releases more than the final charge's relaxation energy. Light's energies are vertical ones, between the level and that band's edge. They're given where they lie in the gap and both charges keep the carrier on the defect, and don't show that it glows. A width is at half height, for a Gaussian. It takes one vibration along the line for all those in the cell, and so is narrower than they would give wherever soft and stiff ones both take part. A cross-section is for direct capture by many phonons alone, into one final structure, and is the coefficient over √(3kT/m), with the density-of-states mass. It leaves out capture through excited or hydrogen-like states, other vibrations, Auger capture and light, so a real one can be far larger. The carrier is taken to be in its band, though many oxides trap holes by themselves. A host's atom between the sites, with an empty site beside it, has sometimes just swung aside by about 1 Å, with its bonds whole. A small v is a vacancy.", "notes_with_values_in_HSE06_unless_they_name_another_method": ["In this host HSE06 traps a hole with no defect, about 0.35 eV from its band's edge. So a defect binds one only by as much as its level is deeper than that.", "Some of these results are doubtful; see the notes after them."], "band_gap_eV": {"HSE06": 5.62, "DD-r²SCAN": 6.33, "HISS": 6.49, "r²SCAN": 4.47}, "level_above_valence_band_eV": {"HSE06": 1.57, "DD-r²SCAN": 1.76, "HISS": 2.09, "r²SCAN": 0.68}, "distance_between_the_minima_u½Å": {"HSE06": 6.06, "DD-r²SCAN": 6.04, "HISS": 6.02, "r²SCAN": 6.14}, "longest_move_of_an_atom_Å": {"HSE06": 1.03, "DD-r²SCAN": 1.02, "HISS": 1.02, "r²SCAN": 1.04}, "part_of_each_relaxation_energy_from_ions_beyond_the_cell_eV": 0.29, "states": [{"charge": 0, "net_spin_μB": 0, "structure_in_HSE06": "One O lies between the sites, with 2 O at 1.42 to 1.43 Å. A 3-fold site of O is empty, 1.74 Å from the O. A 7-fold site of Hf is empty, 1.05 Å from the O. The two empty sites are 2.04 Å apart.", "relaxation_energy_eV": {"HSE06": 2.39, "DD-r²SCAN": 2.49, "HISS": 3.05, "r²SCAN": 1.4}, "phonon_energy_meV": {"HSE06": 86, "DD-r²SCAN": 86, "HISS": 96, "r²SCAN": 75}, "Huang_Rhys_factor": {"HSE06": 28.0, "DD-r²SCAN": 29.0, "HISS": 32.0, "r²SCAN": 18.0}}, {"charge": -1, "net_spin_μB": 1, "structure_in_HSE06": "One O lies between the sites, with 1 O at 1.31 Å and 1 Zr at 2.42 Å. A 3-fold site of O is empty, 1.10 Å from the O. A 7-fold site of Hf is empty, 1.59 Å from the O. The two empty sites are 2.04 Å apart.", "relaxation_energy_eV": {"HSE06": 4.0, "DD-r²SCAN": 4.21, "HISS": 4.38, "r²SCAN": 3.69}, "phonon_energy_meV": {"HSE06": 33, "DD-r²SCAN": 33, "HISS": 34, "r²SCAN": 32}, "Huang_Rhys_factor": {"HSE06": 120.0, "DD-r²SCAN": 120.0, "HISS": 120.0, "r²SCAN": 110.0}}], "electron_capture": {"reaction": "v_Hf(0) + e⁻ → v_Hf(-1)", "centre": "neutral", "energy_released_eV": {"HSE06": 4.05, "DD-r²SCAN": 4.58, "HISS": 4.41, "r²SCAN": 3.78}, "barrier_rests_on_an_extended_curve_in": "HSE06, DD-r²SCAN, HISS and r²SCAN", "barrier_on_the_curves_eV": {"HSE06": 0.02, "DD-r²SCAN": 0.0, "HISS": 0.04, "r²SCAN": 0.0}, "Marcus's_barrier_eV": {"HSE06": 0.06, "DD-r²SCAN": 0.11, "HISS": 0.03}, "emitted_light_eV": {"HSE06": 0.05, "DD-r²SCAN": 0.37, "r²SCAN": 0.09}, "no_cross_section": "No usable electron–phonon coupling was obtained."}, "hole_capture": {"reaction": "v_Hf(-1) + h⁺ → v_Hf(0)", "centre": "attractive", "energy_released_eV": {"HSE06": 1.57, "DD-r²SCAN": 1.76, "HISS": 2.09, "r²SCAN": 0.68}, "Marcus's_barrier_eV": {"HSE06": 0.21, "DD-r²SCAN": 0.19, "HISS": 0.18}, "absorbed_light_that_frees_the_carrier_eV": {"HSE06": 5.57, "DD-r²SCAN": 5.96, "HISS": 6.47, "r²SCAN": 4.38}, "doubts_on_the_cross_section": "The coupling was taken at a minimum beyond the stretch over which the curves follow one orbital, so it may be another orbital's. An attractive centre often captures much faster through its hydrogen-like states.", "direct_multiphonon_cross_section_at_300_K_cm²": {"HSE06": 2.9e-20, "DD-r²SCAN": 2.7e-19, "HISS": 7.7e-21, "r²SCAN": 5.7e-21}, "its_range_among_the_hybrids_in_decades": 1.5, "in_HSE06": {"coupling_eV_per_u½Å": 0.0042, "coupling_taken_at": "v_Hf(0)", "Sommerfeld_factor_at_300_K": 9.0, "coefficient_at_300_K_cm³_per_s": 2.2e-13, "cross_section_cm²": {"150 K": "under 1e-24", "450 K": 1.3e-18}, "its_activation_energy_near_300_K_eV": 0.29}}, "agreement_between_methods": {"the_level_lies": {"in the gap's lower half": "HSE06, DD-r²SCAN, HISS and r²SCAN"}, "the_lower_barrier_on_the_curves_is": {"the electron's": "HSE06, DD-r²SCAN, HISS and r²SCAN"}, "the_electron's_capture_is": {"inverted": "HSE06, DD-r²SCAN, HISS and r²SCAN"}, "the_hole's_capture_is": {"not inverted": "HSE06, DD-r²SCAN, HISS and r²SCAN"}, "range_of_λ_among_the_hybrids_as_percent_of_its_mean": 15}, "atoms_in_HSE06": {"orbital_that_takes_the_carrier": "By Löwdin's projections at x = 0.44 and one k-point, which can make like atoms differ, it has 40% on O1 (mostly p), 27% on O2 (mostly p) and 16% on O3 (mostly p), and 2% on the half of the atoms that is furthest from the defect.", "bonds_and_near_distances_that_change_most_Å_from_0_to_-1": ["O1–O2 1.420 → 2.985", "Zr1–O1 3.491 → 2.421", "O3–O2 2.296 → 3.104", "O2–O6 4.024 → 4.471", "O8–O2 4.374 → 4.787", "Zr3–O2 2.246 → 1.988", "O2–Zr2 2.170 → 1.919", "O3–Hf2 2.127 → 2.264", "O3–O1 1.429 → 1.307"], "columns": "atom | place at x = 0, in Å from the defect's middle | move to x = 1, in Å | moments at x = 0 and 1, in μB | Bader charges likewise", "nearest_atoms": ["O1 | 0.56 0.07 0.38 | -0.21 0.48 -0.88 | 0.00 0.58 | -0.07 -0.29", "O2 | 0.76 0.19 1.78 | -0.06 -0.08 0.65 | 0.00 0.00 | -0.72 -1.27", "O3 | 1.85 0.11 -0.24 | -0.24 0.12 -0.30 | 0.00 0.33 | -0.73 -0.52", "O4 | -1.40 2.85 -1.07 | 0.00 0.02 -0.01 | 0.00 0.00 | -1.41 -1.41", "O5 | -1.35 -1.94 1.50 | -0.01 0.01 -0.03 | 0.00 0.00 | -1.30 -1.30", "Hf1 | -2.64 1.85 0.28 | 0.02 0.01 0.00 | 0.00 0.00 | 2.74 2.74", "Zr1 | -0.10 1.89 -2.53 | 0.02 -0.05 0.02 | 0.00 0.01 | 2.70 2.71", "O6 | 1.41 -2.41 -1.22 | -0.01 0.04 -0.01 | 0.00 0.01 | -1.33 -1.34", "O7 | 1.50 -2.35 1.55 | -0.02 0.02 -0.02 | 0.00 0.00 | -1.31 -1.32", "O8 | -1.55 -2.00 -1.22 | 0.00 -0.01 -0.01 | 0.00 0.00 | -1.32 -1.32", "O9 | -3.25 0.16 -0.57 | 0.01 -0.01 0.01 | 0.00 0.00 | -1.38 -1.39", "O10 | -1.89 0.83 1.93 | -0.05 0.01 0.04 | 0.00 0.00 | -1.36 -1.37", "Hf2 | 2.86 1.92 0.23 | 0.01 0.03 0.00 | 0.00 0.02 | 2.77 2.75", "Zr2 | -0.21 1.88 2.72 | 0.03 -0.10 0.02 | 0.00 0.00 | 2.74 2.71", "Zr3 | 2.49 -0.94 2.66 | -0.09 0.05 0.05 | 0.00 0.00 | 2.73 2.72"]}, "curves_in_HSE06": {"columns": "x | Q in u½Å | the cell's energy in eV above its own minimum, of v_Hf(0) | of v_Hf(-1). Brackets mark a point that the curve leaves out, as one charge's electrons are changing their state there or before it, and a dash one that wasn't obtained.", "points": ["-0.23 | -1.39 | 2.662 | (6.585)", "-0.18 | -1.11 | 1.449 | (5.375)", "-0.13 | -0.79 | 0.624 | (4.538)", "-0.10 | -0.58 | 0.305 | (4.201)", "0.00 | 0.00 | 0.000 | (3.714)", "0.11 | 0.67 | 0.226 | 2.958", "0.22 | 1.35 | 0.653 | 2.019", "0.33 | 2.02 | 1.074 | 1.397", "0.44 | 2.69 | 1.427 | 0.997", "0.56 | 3.37 | 1.691 | 0.700", "0.67 | 4.04 | 1.844 | 0.435", "0.78 | 4.71 | 1.938 | 0.202", "0.89 | 5.39 | 2.015 | 0.052", "1.00 | 6.06 | 2.102 | 0.000", "1.18 | 7.17 | (2.348) | 0.171", "1.33 | 8.09 | – | 0.661", "1.46 | 8.86 | – | 1.466", "1.58 | 9.56 | – | 2.669"]}, "host_crystal": {"primitive_cell_Å": ["0.0000 5.0511 0.0000", "-0.0077 0.0000 5.0781", "5.2654 0.0000 -0.0080"], "supercell_matrix": [[-2, 1, -1], [1, -2, -1], [-1, -2, 1]], "nearest_image_Å": 12.5, "means_over_directions_in_r²SCAN": {"optical_permittivity": 4.88, "static_permittivity": 23.6, "mean_longitudinal_optical_phonon_meV": 83}, "masses_of_one_band_and_valley_in_HSE06": {"electron": {"density_of_states": 1.8, "harmonic_mean": 1.8}, "hole": {"density_of_states": 2.5, "harmonic_mean": 1.7}}}, "notes_on_the_results": {"notes_with_values_in_HSE06_unless_they_name_another_method": ["The search for starts, in HSE06 or r²SCAN, met a state a little under its own lowest v_Hf(0), at this charge or another, in which the host had rearranged further or another defect had formed. That state wasn't taken as a start.", "At the other charge's structure v_Hf(0) has a lower electronic state than the one whose values are given: by 0.85 eV in HSE06 (net spin 2 μB), 1.04 eV in DD-r²SCAN (net spin 2 μB), 1.21 eV in HISS (net spin 2 μB) and 0.53 eV in r²SCAN (net spin 2 μB).", "When the lowest v_Hf(-1) was given a hole, it relaxed to a state 0.49 eV above the lowest v_Hf(0).", "In HSE06, DD-r²SCAN, HISS and r²SCAN the carrier changes its orbital on the defect between the minima. The curves keep to one orbital, so barriers beyond that change are less sure.", "In HSE06, DD-r²SCAN, HISS and r²SCAN an atom moves by over 0.6 Å, so one straight vibration describes the change only roughly."]}, "run_times": ["HSE06 relaxation and search for lower electronic states in our DFT code, 3 runs (143 atoms): 28 to 65 s each on one H100.", "HSE06 relaxation and search for lower electronic states in our DFT code (143 atoms): 752 s on 32 vCPUs (AMD EPYC 9755).", "HSE06 in our DFT code: both charges' relaxations, the points of both curves, and the searches for lower electronic states (143 atoms): 382 s on one H100.", "HSE06 relaxation of the perfect supercell, and band edges in the primitive cell, in our DFT code (144 atoms): 24 s on one H200.", "HSE06 electron–phonon couplings with the band edges in our DFT code (143 atoms): 64 s on one H100.", "DD-r²SCAN in our DFT code: both charges' relaxations, the points of both curves, and the searches for lower electronic states (143 atoms): 421 s on one H100.", "DD-r²SCAN relaxation of the perfect supercell, and band edges in the primitive cell, in our DFT code (144 atoms): 24 s on one H200.", "HISS in our DFT code: both charges' relaxations, the points of both curves, and the searches for lower electronic states (143 atoms): 427 s on one H100.", "HISS relaxation of the perfect supercell, and band edges in the primitive cell, in our DFT code (144 atoms): 34 s on one H200.", "r²SCAN in our DFT code: both charges' relaxations, the points of both curves, and the searches for lower electronic states (143 atoms): 1,794 s on 32 vCPUs (AMD EPYC 9755).", "r²SCAN relaxation of the perfect supercell, and band edges in the primitive cell, in our DFT code (144 atoms): 17 s on 32 vCPUs (AMD EPYC)."]}